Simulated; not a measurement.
{"formula": "TeO2", "space_group": "P4_12_12", "property": "relaxed structure and ground state", "method": {"name": "r²SCANh", "program": "dft", "in_general": "The crystal is relaxed with density functional theory in a plane-wave PAW code, using r²SCANh, a hybrid of r²SCAN with a tenth of exact exchange, with spin. DFT starts from a learned potential's guess (PET-MAD or PET-OMat) where that lies near the starting structure, and from the starting structure too where the guess goes far. A few collinear magnetic orders are tried wherever a moment survives, and the relaxation keeps the starting symmetry unless such an order lowers it. All this is at 0 K, for perfectly ordered crystals, without zero-point energy, spin–orbit coupling, a Hubbard U or long-range dispersion forces. Here r²SCAN relaxes each crystal first and searches its magnetic orders. r²SCANh then relaxes it again on a coarser k-mesh, and its energy is corrected to the usual mesh by the change that r²SCAN shows between the two. That leaves an error of about 2 meV per atom in an insulator, and up to 20 in a metal. Where both functionals give a crystal no moments and a gap of over 0.15 eV, and r²SCAN shows that the coarser mesh displaces its structure, that is corrected in the same way."}, "structure": {"cell": {"a": 4.825, "c": 7.711}, "sites": [["Te", "4a", 0.0308, 0.0308, 0], ["O", "8b", 0.1397, 0.263, 0.1825]], "relaxed_in": "r²SCANh", "starting_structure": "a measured one from the Crystallography Open Database", "before_relaxation": {"space_group": "P4_12_12", "cell": {"a": 4.808, "c": 7.612}, "sites": [["Te", "4a", 0.0268, 0.0268, 0], ["O", "8b", 0.1386, 0.2576, 0.1862]]}}, "values": {"volume_Å3_per_atom": 14.96, "density_g_per_cm3": 5.9, "formation_energy_eV_per_atom": -1.029, "band_gap_eV": 4.16, "least_direct_gap_eV": 4.22, "magnetic_order": "none"}, "measured": ["Measured at an unlisted temperature: a = 4.808 Å and c = 7.612 Å (Journal of Physics C 21, 4611, 1988; COD 1530871). The relaxed volume is 2.0% larger. In the measured cell, the relaxed fractional coordinates put every atom within 0.04 Å of its measured place."], "notes_on_the_results": {"notes": ["Relaxed TeO₂: space group P4_12_12, 12 atoms in the primitive cell, 14.96 Å³ per atom, 5.90 g/cm³", "Neighbours: Te has 4 O (2 at 1.87 and 2 at 2.11 Å, the nearest two 103° apart). O has 2 Te at 1.87 and 2.11 Å (140° apart).", "Formation energy: −1.029 eV per atom, from trigonal Te (space group P3_121) and O₂ molecules.", "Magnetism: no moments.", "r²SCAN had relaxed the crystal to 15.06 Å³ per atom.", "Band gap (r²SCANh): 4.16 eV, indirect, from a point near k = (0.33, 0, 0) to a point near k = (0.25, 0.25, 0). The least direct gap is 4.22 eV, at a point near k = (0.23, 0.23, 0). On this structure r²SCAN's gap is 3.48 eV, and its least direct gap is 3.54 eV. Here k is in the reciprocal axes of the conventional cell."]}, "run_times": {"this_calculation": ["r²SCAN single point, 4 runs (12 atoms): from 4 s (18 k-points) to 27 s (75 k-points, spin-polarised) on 4 vCPUs, summing to 48 s.", "r²SCAN relaxation (12 atoms, 75 k-points, 5 steps): 32 s on 4 vCPUs (Intel Xeon).", "r²SCANh relaxation (12 atoms, 18 k-points, 5 steps): 98 s on 16 vCPUs (Intel Xeon).", "r²SCAN single point with band energies, 3 runs (12 atoms, 75 k-points): from 8 s (bands at 13 k-points) to 23 s (bands at 60 k-points) on 4 vCPUs, summing to 43 s.", "r²SCANh single point with band energies (12 atoms, 32 k-points, bands at 3 k-points): 21 s on 16 vCPUs (AMD EPYC).", "Together these used 40 vCPU-minutes."]}}